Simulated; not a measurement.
{"series": "Wet etching by H₂O₂, as an oxidant, with 3 further water molecules: Si(OH)₃ bound to a substituted Si", "what_changes": "the group that leaves", "about": "These values are gathered from the members' own records, and the series may have further members that aren't given here. A pair of members is compared in the methods that have both. The methods disagree on it if two put it in opposite orders, each by more than any stated margin, and it's otherwise too close to tell if one is within that margin. Signs are counted likewise. A percentage is null where the mean size is within the margin. Agreement between methods doesn't show that they're right.", "quantities": [{"quantity": "the free-energy barrier at 25 °C, in kJ/mol, as the largest rise from the separate reactants, their complex or an intermediate", "methods_and_checks": ["Each cluster is a free molecule, whose name gives the bond that breaks after a dash, or as atoms 1 and 2 of its SMILES, and one step's rate isn't a film's etch rate. The functionals' values are def2-TZVPD single points by PySCF 2.15.1, in SMD water unless another continuum is named, on B3LYP-D4's structures, which a learned potential proposed, and with B3LYP-D4's vibrations. Any CCSD(T) is Psi4 1.11's DLPNO, with MP2's correction to the basis limit and ωB97M-V's solvation. The separate reactants are the cluster alone, and the etchant with its waters, each at 1 mol/L but for water, which is pure. Every method's barrier is along the path whose top is the lowest found by ωB97M-V, though it may start from a minimum beside that path, and every method's highest free energy is on that same path, which needn't be the lowest by the other methods. These calculations missed their check against measurements. ωB97M-V's barriers are 13 kJ/mol (17%) off on average for molecules in water, and order 49 of 53 clearly different pairs rightly, but its differences are about as far off as the measured ones are large. Against films' etch rates it's 27 kJ/mol (30%) off for Si, Ge and their compounds, and 44 (54%) too low for metals' oxides. It orders only 24 of 35 clear pairs of films rightly, and wrongly makes nitride faster than silica in dilute HF, and Ge slower than Si in H₂O₂.", "In our oxidations by peroxides, ωB97M-V is on average 14 kJ/mol (about 12% of the barrier) above CCSD(T) at 100 highest saddles whose O–O is over 1.7 Å, by up to 49, but on average level with it at 292 shorter ones. So a barrier with a long O–O is probably too high, and its choice between two mechanisms with unlike O–O lengths is unreliable.", "The products' complex is the lowest oxidised form that was found, which may lie further steps beyond the last saddle."], "members": [{"member": "Si(OH)₃–SiH₃", "note": "Oxidation in several steps.", "ωB97M-V": 104.3, "PBE0-D3(BJ)": 88.9, "r²SCAN-D4": 57.4, "LC-ωPBE-D3(BJ)": 125.7, "CCSD(T)": 100.8, "ωB97M-V in C-PCM": 99.8}, {"member": "Si(OH)₃–SiH₂OH", "note": "Oxidation in several steps.", "ωB97M-V": 96.5, "CCSD(T)": 90.0, "ωB97M-V in C-PCM": 95.9}, {"member": "Si(OH)₃–Si(OH)₃", "note": "Oxidation in several steps.", "ωB97M-V": 88.0, "PBE0-D3(BJ)": 73.1, "r²SCAN-D4": 58.2, "LC-ωPBE-D3(BJ)": 108.6, "ωB97M-V in C-PCM": 88.3}, {"member": "Si(OH)₃–SiH₂F", "note": "Oxidation in several steps.", "ωB97M-V": 65.6, "PBE0-D3(BJ)": 57.2, "r²SCAN-D4": 29.7, "LC-ωPBE-D3(BJ)": 81.2, "CCSD(T)": 74.8, "ωB97M-V in C-PCM": 66.4}, {"member": "Si(OH)₃–SiH₂CH₃", "note": "Oxidation in several steps.", "ωB97M-V": 104.8, "PBE0-D3(BJ)": 91.0, "r²SCAN-D4": 66.6, "LC-ωPBE-D3(BJ)": 126.5, "ωB97M-V in C-PCM": 101.9}, {"member": "Si(OH)₃–SiH₂BH₃⁻", "note": "Oxidation in one step. Its record lists a doubt.", "ωB97M-V": 124.4, "PBE0-D3(BJ)": 107.7, "r²SCAN-D4": 71.1, "LC-ωPBE-D3(BJ)": 142.0, "ωB97M-V in C-PCM": 130.2}, {"member": "Si(OH)₃–SiH₂PH₂", "note": "Oxidation in several steps.", "ωB97M-V": 104.6, "PBE0-D3(BJ)": 91.6, "r²SCAN-D4": 62.2, "LC-ωPBE-D3(BJ)": 126.9, "ωB97M-V in C-PCM": 98.9}]}, {"quantity": "the path's highest free energy above the separate reactants at 25 °C, in kJ/mol", "methods_and_checks": ["Each cluster is a free molecule, whose name gives the bond that breaks after a dash, or as atoms 1 and 2 of its SMILES, and one step's rate isn't a film's etch rate. The functionals' values are def2-TZVPD single points by PySCF 2.15.1, in SMD water unless another continuum is named, on B3LYP-D4's structures, which a learned potential proposed, and with B3LYP-D4's vibrations. Any CCSD(T) is Psi4 1.11's DLPNO, with MP2's correction to the basis limit and ωB97M-V's solvation. The separate reactants are the cluster alone, and the etchant with its waters, each at 1 mol/L but for water, which is pure. Every method's barrier is along the path whose top is the lowest found by ωB97M-V, though it may start from a minimum beside that path, and every method's highest free energy is on that same path, which needn't be the lowest by the other methods. These calculations missed their check against measurements. ωB97M-V's barriers are 13 kJ/mol (17%) off on average for molecules in water, and order 49 of 53 clearly different pairs rightly, but its differences are about as far off as the measured ones are large. Against films' etch rates it's 27 kJ/mol (30%) off for Si, Ge and their compounds, and 44 (54%) too low for metals' oxides. It orders only 24 of 35 clear pairs of films rightly, and wrongly makes nitride faster than silica in dilute HF, and Ge slower than Si in H₂O₂.", "In our oxidations by peroxides, ωB97M-V is on average 14 kJ/mol (about 12% of the barrier) above CCSD(T) at 100 highest saddles whose O–O is over 1.7 Å, by up to 49, but on average level with it at 292 shorter ones. So a barrier with a long O–O is probably too high, and its choice between two mechanisms with unlike O–O lengths is unreliable.", "The products' complex is the lowest oxidised form that was found, which may lie further steps beyond the last saddle."], "members": [{"member": "Si(OH)₃–SiH₃", "ωB97M-V": 104.3, "PBE0-D3(BJ)": 88.9, "r²SCAN-D4": 57.4, "LC-ωPBE-D3(BJ)": 125.7, "CCSD(T)": 100.8, "ωB97M-V in C-PCM": 99.8}, {"member": "Si(OH)₃–SiH₂OH", "ωB97M-V": 96.5, "CCSD(T)": 90.0, "ωB97M-V in C-PCM": 95.9}, {"member": "Si(OH)₃–Si(OH)₃", "ωB97M-V": 88.0, "PBE0-D3(BJ)": 73.1, "r²SCAN-D4": 58.2, "LC-ωPBE-D3(BJ)": 108.6, "ωB97M-V in C-PCM": 88.3}, {"member": "Si(OH)₃–SiH₂F", "ωB97M-V": 65.6, "PBE0-D3(BJ)": 57.2, "r²SCAN-D4": 29.7, "LC-ωPBE-D3(BJ)": 81.2, "CCSD(T)": 74.8, "ωB97M-V in C-PCM": 66.4}, {"member": "Si(OH)₃–SiH₂CH₃", "ωB97M-V": 104.8, "PBE0-D3(BJ)": 91.0, "r²SCAN-D4": 66.6, "LC-ωPBE-D3(BJ)": 126.5, "ωB97M-V in C-PCM": 101.9}, {"member": "Si(OH)₃–SiH₂BH₃⁻", "ωB97M-V": 124.4, "PBE0-D3(BJ)": 107.7, "r²SCAN-D4": 71.1, "LC-ωPBE-D3(BJ)": 142.0, "ωB97M-V in C-PCM": 130.2}, {"member": "Si(OH)₃–SiH₂PH₂", "ωB97M-V": 104.6, "PBE0-D3(BJ)": 91.6, "r²SCAN-D4": 62.2, "LC-ωPBE-D3(BJ)": 126.9, "ωB97M-V in C-PCM": 98.9}]}, {"quantity": "the free energy of the whole reaction with the neutral reagent, between separate molecules with no explicit water at 25 °C, in kJ/mol", "methods_and_checks": ["Each cluster is a free molecule, whose name gives the bond that breaks after a dash, or as atoms 1 and 2 of its SMILES, and one step's rate isn't a film's etch rate. The functionals' values are def2-TZVPD single points by PySCF 2.15.1, in SMD water unless another continuum is named, on B3LYP-D4's structures, which a learned potential proposed, and with B3LYP-D4's vibrations. Any CCSD(T) is Psi4 1.11's DLPNO, with MP2's correction to the basis limit and ωB97M-V's solvation. The separate reactants are the cluster alone, and the etchant with its waters, each at 1 mol/L but for water, which is pure.", "Against eight measured equilibria, ωB97M-V's net reactions are 28 kJ/mol (109%) too favourable for the four in which HF replaces a borate's OH, and 6 (47%) off on average for the rest."], "members": [{"member": "Si(OH)₃–SiH₃", "ωB97M-V": -546.9, "PBE0-D3(BJ)": -521.1, "r²SCAN-D4": -536.5, "LC-ωPBE-D3(BJ)": -535.5, "CCSD(T)": -557.8, "ωB97M-V in C-PCM": -549.1}, {"member": "Si(OH)₃–SiH₂OH", "ωB97M-V": -582.5, "PBE0-D3(BJ)": -557.0, "r²SCAN-D4": -573.9, "LC-ωPBE-D3(BJ)": -570.2, "CCSD(T)": -593.4, "ωB97M-V in C-PCM": -584.8}, {"member": "Si(OH)₃–Si(OH)₃", "ωB97M-V": -589.3, "PBE0-D3(BJ)": -564.5, "r²SCAN-D4": -581.9, "LC-ωPBE-D3(BJ)": -577.4, "CCSD(T)": -601.1, "ωB97M-V in C-PCM": -591.5}, {"member": "Si(OH)₃–SiH₂F", "ωB97M-V": -582.2, "PBE0-D3(BJ)": -556.6, "r²SCAN-D4": -573.4, "LC-ωPBE-D3(BJ)": -569.8, "CCSD(T)": -593.9, "ωB97M-V in C-PCM": -584.1}, {"member": "Si(OH)₃–SiH₂CH₃", "ωB97M-V": -559.7, "PBE0-D3(BJ)": -533.7, "r²SCAN-D4": -550.0, "LC-ωPBE-D3(BJ)": -548.1, "CCSD(T)": -569.9, "ωB97M-V in C-PCM": -561.1}, {"member": "Si(OH)₃–SiH₂BH₃⁻", "ωB97M-V": -546.3, "PBE0-D3(BJ)": -521.7, "r²SCAN-D4": -536.4, "LC-ωPBE-D3(BJ)": -536.5, "CCSD(T)": -555.6, "ωB97M-V in C-PCM": -550.5}, {"member": "Si(OH)₃–SiH₂PH₂", "ωB97M-V": -550.4, "PBE0-D3(BJ)": -523.4, "r²SCAN-D4": -538.7, "LC-ωPBE-D3(BJ)": -539.2, "CCSD(T)": -559.4, "ωB97M-V in C-PCM": -552.2}], "agreement": {"margin": 4.0, "all methods": {"on_each_member's_sign": {"agree": 7, "disagree": 0}, "on_each_pair's_order": {"agree": 17, "disagree": 0, "too_close_to_tell": 4}}, "PBE0-D3(BJ) against ωB97M-V": {"on_each_member's_sign": {"agree": 7, "disagree": 0}, "on_each_pair's_order": {"agree": 17, "disagree": 0, "too_close_to_tell": 4}, "mean_difference": 25.6, "mean_absolute_difference_as_percent_of_the_mean_size": 4.5, "mean_absolute_difference_in_changes_between_members_as_percent_of_their_mean_size": 4.3}, "r²SCAN-D4 against ωB97M-V": {"on_each_member's_sign": {"agree": 7, "disagree": 0}, "on_each_pair's_order": {"agree": 17, "disagree": 0, "too_close_to_tell": 4}, "mean_difference": 9.5, "mean_absolute_difference_as_percent_of_the_mean_size": 1.7, "mean_absolute_difference_in_changes_between_members_as_percent_of_their_mean_size": 7.6}, "LC-ωPBE-D3(BJ) against ωB97M-V": {"on_each_member's_sign": {"agree": 7, "disagree": 0}, "on_each_pair's_order": {"agree": 17, "disagree": 0, "too_close_to_tell": 4}, "mean_difference": 11.5, "mean_absolute_difference_as_percent_of_the_mean_size": 2.0, "mean_absolute_difference_in_changes_between_members_as_percent_of_their_mean_size": 4.5}, "CCSD(T) against ωB97M-V": {"on_each_member's_sign": {"agree": 7, "disagree": 0}, "on_each_pair's_order": {"agree": 17, "disagree": 0, "too_close_to_tell": 4}, "mean_difference": -10.5, "mean_absolute_difference_as_percent_of_the_mean_size": 1.9, "mean_absolute_difference_in_changes_between_members_as_percent_of_their_mean_size": 6.0}, "ωB97M-V in C-PCM against ωB97M-V": {"on_each_member's_sign": {"agree": 7, "disagree": 0}, "on_each_pair's_order": {"agree": 17, "disagree": 0, "too_close_to_tell": 4}, "mean_difference": -2.29, "mean_absolute_difference_as_percent_of_the_mean_size": 0.4, "mean_absolute_difference_in_changes_between_members_as_percent_of_their_mean_size": 4.2}}}]}